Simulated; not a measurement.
{"formula": "InGaNpCl6", "space_group": "P4_2nm", "property": "electric field gradients and quadrupole couplings", "method": {"name": "r²SCAN+U (U = 1 eV on Np)", "program": "dft", "known_error": "In our tests on 74 crystals, none a known magnet or with a U, 83 quadrupole couplings lay typically 10% from the measured ones, but small ones can be far off, and in four salts with nearly degenerate d orbitals Fe's Mössbauer splittings were mostly 1.6 to 3 times too large."}, "notes": ["The gradients are for atoms at rest. Vzz is the tensor's principal value of largest size. A coupling is the size of eQVzz/h, for the isotope's tabulated quadrupole moment Q (Stone, IAEA, INDC(NDS)-0833, 2021). A site's number counts its element's sites in the structure's order.", "Spin–orbit coupling is left out, which can move the gradients at and beside In and Np. In our tests it moved some heavy elements' by next to nothing, and Bi's in Bi₂Se₃ by over half.", "The gradients are those of the magnetic state, whose order, uneven filling of the orbitals or slight distortion can give a site a gradient or an asymmetry that the structure's symmetry forbids. Where it makes a site's atoms differ, the largest is given. An NQR line leaves out the hyperfine field of that order, which would split it.", "The remaining notes are on the crystal's structure and ground state.", "The ground state's moments on neptunium are the spins alone, without the orbital moments that spin–orbit coupling brings. The real moments on neptunium, and their order, may be quite different, or they may vanish.", "r²SCAN+U can choose the wrong magnetic order, or give one to a crystal that really has none."], "caution": "Some of these results are doubtful; see the notes after them.", "values": {"sites": {"In": {"Vzz_1e21_V_per_m2": 1.39, "asymmetry": 0.79, "isotope": "115In", "quadrupole_coupling_size_MHz": 26.0, "highest_NQR_line_MHz": 4.1}, "Ga": {"Vzz_1e21_V_per_m2": 1.81, "asymmetry": 0.84, "isotope": "69Ga", "quadrupole_coupling_size_MHz": 7.49, "highest_NQR_line_MHz": 4.17}, "Np": {"Vzz_1e21_V_per_m2": null}, "Cl1": {"Vzz_1e21_V_per_m2": -5.8, "asymmetry": 0.36, "Vzz_axis": "at right angles to c", "isotope": "35Cl", "quadrupole_coupling_size_MHz": 11.5, "highest_NQR_line_MHz": 5.85}, "Cl2": {"Vzz_1e21_V_per_m2": -5.73, "asymmetry": 0.77, "Vzz_axis": "at right angles to c", "isotope": "35Cl", "quadrupole_coupling_size_MHz": 11.3, "highest_NQR_line_MHz": 6.19}, "Cl3": {"Vzz_1e21_V_per_m2": 6.36, "asymmetry": 0.5, "Vzz_axis": "at right angles to c (towards a neighbouring Np)", "isotope": "35Cl", "quadrupole_coupling_size_MHz": 12.6, "highest_NQR_line_MHz": 6.53}}}, "structure": {"cell": {"a": 6.948, "c": 12.878}, "sites": [["In", "2a", 0, 0, 0], ["Ga", "2a", 0, 0, 0.3338], ["Np", "2a", 0, 0, 0.6614], ["Cl", "4c", 0.1776, 0.1776, 0.5066], ["Cl", "4c", 0.1873, 0.1873, 0.8069], ["Cl", "4c", 0.2356, 0.2356, 0.1655]], "relaxed_in": "r²SCAN+U (U = 1 eV on Np)", "starting_structure": "a calculated one from the Alexandria database"}, "ground_state": {"method": "r²SCAN+U", "program": "dft", "energy_above_hull_meV_per_atom": 192, "magnetic_order": "antiferromagnetic", "kind_of_order_is_decided_in_this_method": false}, "notes_on_the_results": {"notes": ["In 10²¹ V/m², Vzz comes out as +11.0 (asymmetry 0.03) at Np. That isn't given as a value, since the f shell may be partly filled, and this calculation can't be relied on for which of its orbitals are filled.", "By Löwdin's projections, Cl1's p orbital along the axis of Vzz holds 1.87 electrons, and the two across it 1.74 each on average; Cl2's p orbital along the axis of Vzz holds 1.87 electrons, and the two across it 1.75 each on average; Cl3's p orbital along the axis of Vzz holds 1.68 electrons, and the two across it 1.84 each on average. These counts move charge from anions to cations, so they compare only between sites with like neighbours, and to about 0.03 electron. In our tests an imbalance of under 0.2 electron followed the gradient poorly.", "Where the asymmetry is near 1, Vzz's sign and axis say little.", "The remaining notes are on the crystal's structure and ground state.", "The magnetic order is undecided, since the lowest states are too close to rank with confidence.", "The gap depends on the order: in r²SCAN+U and on the same k-points, another state, with a net moment of 3.0 μB per formula unit, has a gap that is 0.15 eV narrower.", "The electrons with a U may settle in several states, and this is the lowest that a search found in this cell."]}, "run_times": {"this_property": ["r²SCAN+U single point with electric field gradients (36 atoms, 32 k-points, spin-polarised): 1.8 min on 16 vCPUs (Intel Xeon).", "r²SCAN+U single point (36 atoms, 32 k-points, spin-polarised): 91 s on 16 vCPUs (Intel Xeon).", "Together these used 52 vCPU-minutes."]}}